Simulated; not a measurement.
{"film": "Mo", "face": "Mo(110)", "precursor": "MoO2F2", "co_reactants": ["Zn(C2H5)2"], "about": "A calculated cycle of thermal atomic layer deposition (ALD), in growth on one face of the film itself, so it says nothing of nucleation on another material. Its values are calculated, and use a measurement only where they say so. The precursor and the process may never have been tried, and volatility wasn't calculated. * marks an adsorbed species, (g) a gas and (s) a solid. Formulas show which atoms are joined, and no multiple bonds.", "caveat": "In rev-vdW-DF2's tests of this slab with Cl, CO and an adatom, a finer k-mesh than the energies' moved an energy of adsorption by up to 0.03 eV (1.5%), a wider cell (where the site was the same) by 0.02 eV (0.8%), and more held layers by 0.02 eV (0.9%), where the percentages are of those energies' mean size.", "series": ["Thermal ALD on Mo(110) with Zn(C2H5)2, in which the metal's precursor changes", "Thermal ALD on Mo(110) from MoO2F2, in which the co-reactant changes", "Thermal ALD from MoO2F2 and Zn(C2H5)2, in which the film or its face changes"], "conditions": "MoO2F2 at 10 Pa for 2 s, then Zn(C2H5)2 at 100 Pa for 10 s, each followed by 5 s in vacuum.", "method": {"slab": "The slab was cut from the crystal at rev-vdW-DF2's lattice (a = 3.149 Å), and is 6.7 Å thick, with its lowest 50% of atoms held.", "dft": "Plane-wave PAW DFT in our DFT code. Each adsorbed fragment and each step was calculated alone on a slab about 11 to 14 Å wide. Learned potentials proposed poses and paths, and rev-vdW-DF2 gave the structures and the adsorbates' harmonic vibrations. r²SCAN+rVV10, optB88-vdW and RPBE are single points on those. optB88-vdW is close kin to rev-vdW-DF2, so their agreement shows little. RPBE has no dispersion, and can leave a molecule unbound on those structures, which acts as a false barrier to its landing, so its kinetics means little for bulky precursors.", "network": "The steps were listed by rule: the loss of each ligand, the scissions of small fragments, chosen transfers of H and of ligands, and the ways to volatile products. A step outside that list may be faster. A metal complex or silane that any of our cycles doses is taken only in the pose in which it lands, even where a step makes it on the face. Some have a form that is lower by 0.2 to about 2 eV, so such a step can be far too slow. No step here joins C* to C2*, which can matter. The co-reactant by itself runs on all this cycle's steps, which depend on the precursor's ligands, so its own deposit, and whether growth counts as self-limited, can differ greatly between cycles on one face.", "rates": "Harmonic transition-state theory, on the adsorbates' own modes less a saddle's lowest, with those under 50 cm⁻¹ raised to that, and ideal gases with their full entropy. There's no tunnelling, and equivalent paths count once. Diffusion and a molecule's landing in its adsorbed state are assumed to have no barrier. An atom joins or leaves a solid, with no barrier, as a bare adatom. On a flat face a lone one usually lies well above the solid, so the last ligand may leave more easily at a real step or island. A metal atom can also do so with one of the face's O, as at a kink, and in a further run with one halogen. Either can give etching, which may or may not be real. Where DFT's layers of a compound film's own elements, or of Al or Zn, gather into islands, atoms also pass straight between those and the solids, which can speed etching as well as growth, though a step's values are a lone adatom's. Other atoms first have to leave theirs.", "simulation": "Our own mean-field rate equations, with 15 sites a nm² and nothing fitted to measurements, ran from the clean face for up to 100 cycles. Residues can go on building up for thousands, so even a growth that isn't marked as still changing may later fall, or stop. By-products never return, one with a metal, Si or B but no C or H leaves no faster than its vapour pressure in that functional allows (where it isn't also a reactant, and the calculated solids and 100 Pa of O2 can make it up; RPBE's is often many powers of ten above the others', and can give false etching), and the face keeps its structure. In a cycle, residues stay on top and block the face, and a solid that their chemical potentials favour is only noted. The precursor was also run by itself, on the steps that all its cycles on this face share, and once more with its metal's carbides, nitrides, oxides and phosphides free to grow and one atomic layer of the film within reach. Any carbon of its own can also become graphite, with no barrier, in a third such run, and in no other. In those three its own O, and its N except on a nitride, are crowded as its other fragments are. No other solid has a surface of its own, so the model can miss the growth of an oxide that ends a real window. The cycles ended sooner only where they repeated exactly, or were very slow to integrate. Any others are marked as still changing if their deposit varied by over 5% plus 0.005 atoms a nm² in the last 30, unless they swing. A swing's mean can depend on the time steps. Bare foreign adatoms that are under 1e-20 a site name no solid, unless the face also holds islands of them, or bare carbon chains.", "crowding": "A fragment's binding weakens as in DFT's layers of it, or of one with the same two or more atoms other than H, and steeply beyond the densest, which a small cell can make too sharp for a large ligand. Any other, and NH3, is raised by the layer's spreading pressure times its van der Waals footprint, and if it's volatile by at most its binding. Any attraction in DFT's layers is left out, unless single atoms gather into islands. A gas with a calculated vapour pressure counts as volatile above 1e-4 Pa, a sharp switch that can itself start or stop the growth. Only this cycle's own layers lend their curves, so another cycle on this face may crowd the same fragment differently. A molecule that may lie on top of the layer takes almost no room, so one that evaporates slowly can pile up past a layer. A metal complex's saddle is raised as its reactants are, and any other by the mean of its two sides. There are no hydrogen bonds between unlike species, so NH3 and H2O are hindered too much. In 5678 of our rev-vdW-DF2 calculations of a fragment or a saddle in a layer of another, made after this rule was chosen, the mean rise was 0.52 eV, and 0.80 eV by this rule, whose mean error was 0.50 eV (77% of the rises' mean size). 40% of those layers were of O, CO, Cl or F, and 75% on pure metals. A full layer can jam, since a step's products need their whole size in it, which can give a false lack of growth. Growth can be very sensitive to those sizes: making one residue 7% smaller cut one cycle's a hundredfold, and giving fragments that differ only in H their own sizes, in place of one, moved some onsets by over 200 K, in several functionals alike. The model also assumes that H crowds only H, that bare metal atoms crowd only each other, that a co-reactant's own O, N, halogen, Si, B, Al or Zn species crowd only each other (but for O beside a halide or oxide precursor), and that all the rest crowd each other. In DFT's layers those groups do crowd each other. The assumption stands in for a real layer's defects and for reactions on top of it, so the groups' amounts can add up to more than a real face holds. One further run has a single group."}, "checks_against_measurements": ["This model missed our pass mark against published processes (70% of each outcome right, and temperatures within 50 K, better than guessing their median and 75% in order). So did an earlier version, whose cases guided its changes. It ran at its own doses, on flat faces, and is fitted to no case, but wasn't built blind to any. Growth counted, self-limited or not, at any temperature that the paper tried, unless one foreign solid stayed favoured. The figures are rev-vdW-DF2's. Its new cases are too few for a pass. Of 6 processes that grew the metal, it grew it in 3, but all of those are just old cases with one more dose. In 6 that grew an oxide or a nitride, it grew no metal, but nothing else either. For 7 precursors, its temperatures of decomposition were a mean 219 K from the published ones (42% of the absolute temperature; +162 K with its sign), or 120 K (23%; +40 K) if their carbon can become graphite, against 85 K for guessing their median. Many of the published ones are only upper bounds, and one is disputed. On the old cases, which are no test of the changes, it grew the metal in 19 of the 24 that did (RPBE in 4, and rev-vdW-DF2 in 2 if every adsorbate crowds every other), and wrongly in 3 of the 11 that didn't. It was off by 78 K (16%; +58 K) in 18 lowest reported temperatures of growth, against 47 K for guessing, and by 267 K (50%; +255 K) in 8 of decomposition, or 126 K (24%; +37 K) with graphite, against 86 K. Temperatures outside 50 to 650 °C count as those ends, and without graphite 9 of the 15 precursors didn't decompose below 650 °C. Most of the processes that grew the metal burn the ligands of Ru, Rh or Ir, and none confirms the model's growth from a chloride, or of a silicide or an aluminide.", "Against the tabulated enthalpies of 26 whole reactions of 12 precursors (halides, carbonyls and RuO₄), for each molecule of precursor, the mean absolute error was 1.57 eV (47% of the mean size) in rev-vdW-DF2, 1.59 (47%) in r²SCAN+rVV10, 1.94 (57%) in optB88-vdW and 1.76 (52%) in RPBE. Every one was too far uphill in every method, so the methods' spread doesn't show this error. VASP repeated three of them in all but RPBE, and was a further 0.05 to 0.36 eV uphill (2% to 13% of the error). In rev-vdW-DF2, 93 differences between them of over 0.3 eV (5.1 on average) were 15% off, and 95% had the right sign. So rev-vdW-DF2 missed our pass mark (0.5 eV and 15%). For 3 that burn two precursors' ligands, the mean absolute error was 5.53 eV (8.9% of the mean size) in rev-vdW-DF2, 4.46 (7.1%) in r²SCAN+rVV10, 5.67 (9.1%) in optB88-vdW and 4.88 (7.8%) in RPBE. So rev-vdW-DF2 missed our pass mark (the same).", "Against 15 barriers of small molecules on Ru, Rh, Ir and NiAl, derived from measurements (three are those of functionals that match molecular beams, one of them RPBE), the mean absolute error was 0.41 eV (46% of the mean size) in rev-vdW-DF2, 0.50 (55%) in r²SCAN+rVV10, 0.35 (39%) in optB88-vdW and 0.16 (18%) in RPBE. On average rev-vdW-DF2 put the 7 from the gas 0.56 eV (77%) too low, the 5 splittings on the surface 0.29 eV (31%) too low and the 3 recombinations 0.28 eV (22%) too high. In rev-vdW-DF2, 29 differences between them of over 0.2 eV (0.87 on average) were 58% off, and 86% had the right sign. So rev-vdW-DF2 missed our pass mark (0.2 eV and 25%, with differences under 50% off and 85% right in sign). RPBE met it. Trends between faces are barely tested. No measured case had a halogen, a precursor or a large ligand, or was on Mo or a silicide.", "Against 9 binding energies of H, O and small molecules on Ru, Rh and Ir, derived from measurements, the mean absolute error was 0.33 eV (29% of the mean size) in rev-vdW-DF2, 0.49 (43%) in r²SCAN+rVV10, 0.33 (29%) in optB88-vdW and 0.29 (25%) in RPBE. In rev-vdW-DF2, all of them were too strong. RPBE's error is mostly that of NH₃ and two alkanes, which it binds too weakly or not at all. In rev-vdW-DF2, 7 differences between them of over 0.2 eV (0.61 on average) were 25% off, and 100% had the right sign. So rev-vdW-DF2 missed our pass mark (0.2 eV and 25%, with differences under 50% off and 85% right in sign). Trends between faces are barely tested. No measured case had a halogen, a precursor or a large ligand, or was on Mo or a compound."], "this_network": {"fragments": 75, "steps": {"with a saddle": 124, "with no saddle on their lowest proposed path": 6, "with an estimated top": 10, "dropped, since a fragment of theirs falls apart by itself": 1}, "layers": 13}, "how_steps_are_given": "Each functional's list is the reaction energy and the barrier (electronic, in eV), and log10 of the rate constant per second at 200, 300 and 400 °C. All are for the bare face, and count from reactants that lie apart, so crowding changes them. A rate is the constant times each reactant's coverage, and a landing's is for one site at its dose's pressure. The bonds and the prefactor are rev-vdW-DF2's, and the prefactor goes with the electronic barrier at 300 °C. The lists of fastest steps rank only scissions, chosen transfers and desorption, and not additions or most other reverse steps, which may be faster.", "cycle": {"simulation": "rev-vdW-DF2's at 400 °C", "outcome": "no growth of Mo, with solid C favoured", "route": "A closed route for one unit of film, which doesn't run at any useful rate. It's pieced together from the commonest steps in any of that simulation's cycles, with a preference for taking up a co-reactant and for ordinary by-products.", "net": {"reaction": "2 Zn(C2H5)2(g) + MoO2F2(g) → Mo(s) + 2 Zn(C2H5)F(g) + C2H4(g) + 2 CO(g) + 3 H2(g)", "electronic energy, and free energy at 200, 300 and 400 °C with each gas at 1 bar, in eV": {"rev-vdW-DF2": [4.32, 0.48, -0.18, -0.84], "r²SCAN+rVV10": [4.75, 0.9, 0.25, -0.41], "optB88-vdW": [4.32, 0.48, -0.18, -0.84], "RPBE": [4.36, 0.51, -0.14, -0.8]}, "agreement": "The functionals disagree on the sign at 300 °C, where they differ by up to 0.43 eV, or 229% of its mean size.", "by_other_methods": {"about": "Enthalpy at 298 K, partly from measurement. The gases and the solid's free atoms are in each method, in Gaussians, with rev-vdW-DF2's vibrations. The atoms condense by their elements' measured enthalpies of sublimation (CRC Handbook, 2000), and a compound forms from its elements in rev-vdW-DF2. It has no spin–orbit coupling, whose lowering of a heavy atom would put deposition further downhill. No rate or simulation uses it. Against the tabulated enthalpies of 12 reductions of gaseous halides and oxides by H₂, the mean absolute error was 0.46 eV (20% of the mean size) in ωB97M-V, 0.55 (23%) in ωB97M(2) and 0.35 (15%) in CCSD(T). So ωB97M-V missed our pass mark (0.5 eV and 15%). On the 26 reactions by which the slabs' methods were checked, the mean absolute error was 0.72 eV (21% of the mean size) in ωB97M-V, 0.85 (25%) in ωB97M(2) and 0.32 (9.4%) in CCSD(T). On the 3 that burn ligands, the mean absolute error was 1.68 eV (2.7% of the mean size) in ωB97M-V, 1.68 (2.7%) in ωB97M(2) and 0.32 (2.1%) in CCSD(T) (on the 1 that gave a value). No scored case had Rh or Ir.", "enthalpy_at_25_°C_eV": {"CCSD(T)": 1.96, "ωB97M-V": 1.66, "ωB97M(2)": 2.47}}}, "doses": [{"dose": "MoO2F2", "sum": "MoO2F2(g) + 2 Zn(C2H5)* → Mo(s) + 2 Zn(C2H5)F(g) + 2 O*", "steps": [{"step": "MoO2F2(g) → MoO2F2*", "rev-vdW-DF2": [-4.05, 0.0, 3.8, 3.8, 3.7], "r²SCAN+rVV10": [-4.54, 0.0, 3.8, 3.8, 3.7], "optB88-vdW": [-4.08, 0.0, 3.8, 3.8, 3.7], "RPBE": [-2.51, 0.0, 3.8, 3.8, 3.7]}, {"step": "MoO2F2* → MoO2F* + F*", "rev-vdW-DF2": [-0.27, 0.45, 8.3, 9.2, 9.7], "r²SCAN+rVV10": [-0.36, 0.43, 8.5, 9.3, 9.9], "optB88-vdW": [-0.27, 0.42, 8.7, 9.4, 10.0], "RPBE": [-0.16, 0.48, 8.0, 8.9, 9.5], "bonds_at_the_saddle": "Mo–F 2.96 Å", "log10_prefactor": 13.1}, {"step": "MoO2F* → MoOF* + O*", "rev-vdW-DF2": [-0.43, 0.25, 10.0, 10.4, 10.8], "r²SCAN+rVV10": [-0.43, 0.22, 10.3, 10.7, 11.0], "optB88-vdW": [-0.46, 0.22, 10.3, 10.7, 11.0], "RPBE": [-0.49, 0.2, 10.5, 10.9, 11.1], "bonds_at_the_saddle": "Mo–O 2.97 Å", "log10_prefactor": 12.6}, {"step": "MoOF* → MoF* + O*", "rev-vdW-DF2": [-0.1, 0.67, 5.5, 6.8, 7.6], "r²SCAN+rVV10": [-0.15, 0.67, 5.6, 6.8, 7.7], "optB88-vdW": [-0.11, 5.8, 7.0, 7.9], "RPBE": [-0.21, 0.56, 6.7, 7.7, 8.5], "bonds_at_the_saddle": "Mo–O 3.62 Å", "log10_prefactor": 12.7}, {"step": "MoF* → Mo* + F*", "rev-vdW-DF2": [0.16, 0.58, 6.5, 7.6, 8.3], "r²SCAN+rVV10": [0.12, 0.62, 6.1, 7.2, 8.0], "optB88-vdW": [0.13, 0.55, 6.8, 7.8, 8.5], "RPBE": [0.41, 0.72, 5.0, 6.3, 7.3], "bonds_at_the_saddle": "Mo–F 2.80 Å", "log10_prefactor": 12.7}, {"step": "Zn(C2H5)* + F* → Zn(C2H5)F*", "times": "2", "note": "Its lowest proposed path had no saddle. Any further barrier is the height of a pose on that path over the lowest one.", "rev-vdW-DF2": [0.42, 0.42, 7.7, 8.5, 9.0], "r²SCAN+rVV10": [0.39, 0.39, 8.0, 8.7, 9.2], "optB88-vdW": [0.48, 0.48, 7.1, 7.9, 8.6], "RPBE": [0.9, 0.9, 2.6, 4.2, 5.4], "log10_prefactor": 12.2}, {"step": "Zn(C2H5)F* → Zn(C2H5)F(g)", "times": "2", "rev-vdW-DF2": [1.83, 1.83, -2.1, 1.3, 3.6], "r²SCAN+rVV10": [2.2, 2.2, -6.1, -2.0, 0.8], "optB88-vdW": [1.84, 1.84, -2.2, 1.1, 3.5], "RPBE": [0.53, 0.53, 11.7, 12.6, 13.1], "log10_prefactor": 17.3}, {"step": "Mo* → Mo(s)", "reaction_energy_eV": {"rev-vdW-DF2": -1.12, "r²SCAN+rVV10": -1.18, "optB88-vdW": -1.03, "RPBE": -0.99}}]}, {"dose": "Zn(C2H5)2", "sum": "2 Zn(C2H5)2(g) + 2 O* → 2 Zn(C2H5)* + C2H4(g) + 2 CO(g) + 3 H2(g)", "steps": [{"step": "Zn(C2H5)2(g) → Zn(C2H5)2*", "times": "2", "rev-vdW-DF2": [-1.69, 0.0, 4.9, 4.8, 4.8], "r²SCAN+rVV10": [-2.01, 0.0, 4.9, 4.8, 4.8], "optB88-vdW": [-1.71, 0.0, 4.9, 4.8, 4.8], "RPBE": [-0.44, 0.0, 4.9, 4.8, 4.5]}, {"step": "Zn(C2H5)2* → Zn(C2H5)* + C2H5*", "times": "2", "rev-vdW-DF2": [-0.85, 0.04, 12.4, 12.4, 12.4], "r²SCAN+rVV10": [-0.85, 0.09, 11.8, 12.0, 12.1], "optB88-vdW": [-0.76, 0.01, 12.6, 12.6, 12.6], "RPBE": [-0.85, 0.0, 13.0, 13.1, 13.1], "bonds_at_the_saddle": "Zn–C 2.63 Å", "log10_prefactor": 12.7}, {"step": "C2H5* → C2H4* + H*", "rev-vdW-DF2": [-0.55, 0.3, 10.9, 11.3, 11.5], "r²SCAN+rVV10": [-0.61, 0.33, 10.5, 11.0, 11.3], "optB88-vdW": [-0.51, 0.34, 10.5, 10.9, 11.3], "RPBE": [-0.42, 0.35, 10.3, 10.8, 11.1], "bonds_at_the_saddle": "C–H 1.54 Å", "log10_prefactor": 13.9}, {"step": "C2H5* → CH3CH* + H*", "rev-vdW-DF2": [-0.35, 0.59, 8.4, 9.3, 9.9], "r²SCAN+rVV10": [-0.38, 0.63, 7.9, 8.9, 9.6], "optB88-vdW": [-0.32, 0.63, 8.0, 8.9, 9.6], "RPBE": [-0.28, 0.63, 8.0, 9.0, 9.6], "bonds_at_the_saddle": "C–H 1.62 Å", "log10_prefactor": 14.5}, {"step": "C2H4* → C2H4(g)", "rev-vdW-DF2": [1.79, 1.79, -2.3, 1.1, 3.4], "r²SCAN+rVV10": [2.04, 2.04, -4.9, -1.0, 1.6], "optB88-vdW": [1.66, 1.66, -0.9, 2.2, 4.4], "RPBE": [0.95, 0.95, 6.7, 8.5, 9.7], "log10_prefactor": 16.9}, {"step": "CH3CH* → CH3C* + H*", "rev-vdW-DF2": [-0.75, 0.19, 12.7, 13.0, 13.1], "r²SCAN+rVV10": [-0.83, 0.17, 12.9, 13.1, 13.1], "optB88-vdW": [-0.77, 0.2, 12.6, 13.0, 13.1], "RPBE": [-0.84, 0.09, 13.0, 13.1, 13.1], "bonds_at_the_saddle": "C–H 1.47 Å", "log10_prefactor": 14.7}, {"step": "CH3C* → CH2C* + H*", "rev-vdW-DF2": [-0.14, 0.54, 8.0, 8.7, 9.3], "r²SCAN+rVV10": [-0.2, 0.55, 7.9, 8.7, 9.3], "optB88-vdW": [-0.08, 0.6, 7.3, 8.2, 8.9], "RPBE": [0.08, 0.68, 6.5, 7.6, 8.3], "bonds_at_the_saddle": "C–H 1.61 Å", "log10_prefactor": 13.5}, {"step": "CH2C* → CHC* + H*", "rev-vdW-DF2": [-0.94, 0.1, 11.7, 11.8, 11.9], "r²SCAN+rVV10": [-1.05, 0.08, 11.9, 12.0, 12.1], "optB88-vdW": [-0.9, 0.13, 11.4, 11.6, 11.7], "RPBE": [-0.88, 0.14, 11.3, 11.5, 11.7], "bonds_at_the_saddle": "C–H 1.19 Å", "log10_prefactor": 12.7}, {"step": "CHC* → C2* + H*", "rev-vdW-DF2": [-0.15, 1.0, 3.8, 5.5, 6.6], "r²SCAN+rVV10": [-0.21, 1.02, 3.6, 5.3, 6.5], "optB88-vdW": [-0.14, 1.05, 3.3, 5.1, 6.3], "RPBE": [-0.1, 1.05, 3.3, 5.0, 6.3], "bonds_at_the_saddle": "C–H 1.39 Å", "log10_prefactor": 14.3}, {"step": "C2* → 2 C*", "rev-vdW-DF2": [0.13, 1.78, -5.2, -2.0, 0.3], "r²SCAN+rVV10": [0.1, 1.82, -5.6, -2.3, 0.1], "optB88-vdW": [0.21, 1.78, -5.1, -1.9, 0.4], "RPBE": [0.35, 1.74, -4.7, -1.5, 0.7], "bonds_at_the_saddle": "C–C 2.06 Å", "log10_prefactor": 13.7}, {"step": "C* + O* → CO*", "times": "2", "rev-vdW-DF2": [1.73, 2.56, -13.8, -9.0, -5.7], "r²SCAN+rVV10": [1.88, 2.79, -16.1, -11.0, -7.4], "optB88-vdW": [1.71, 2.54, -13.5, -8.8, -5.5], "RPBE": [1.4, 2.42, -12.3, -7.8, -4.7], "bonds_at_the_saddle": "C–O 1.88 Å", "log10_prefactor": 13.5}, {"step": "CO* → CO(g)", "times": "2", "rev-vdW-DF2": [1.97, 1.97, -4.7, -1.1, 1.4], "r²SCAN+rVV10": [2.17, 2.17, -6.7, -2.8, -0.1], "optB88-vdW": [1.91, 1.91, -4.0, -0.5, 1.8], "RPBE": [1.45, 1.45, 0.9, 3.5, 5.3], "log10_prefactor": 16.2}, {"step": "2 H* → H2*, with no saddle by assumption", "times": "3", "note": "Many starts of H2* fell apart as they relaxed on the learned potential PET-MAD, so the simulation lets it split and rejoin with no saddle, beside any path that has one. DFT didn't test that.", "reaction_energy_eV": {"rev-vdW-DF2": 1.01, "r²SCAN+rVV10": 1.13, "optB88-vdW": 0.99, "RPBE": 0.95}}, {"step": "H2* → H2(g)", "times": "3", "rev-vdW-DF2": [0.4, 0.4, 10.5, 11.1, 11.6], "r²SCAN+rVV10": [0.49, 0.49, 9.5, 10.3, 10.9], "optB88-vdW": [0.35, 0.35, 11.0, 11.6, 11.9], "RPBE": [0.21, 0.21, 12.6, 12.8, 13.0], "log10_prefactor": 14.7}]}]}, "competing_reactions": {"fastest_steps_of_each_reactant_and_ligand": {"MoO2F2*": [{"step": "MoO2F2* → MoOF2* + O*, with no saddle by assumption", "note": "Many starts of MoO2F2* fell apart as they relaxed on the learned potential PET-MAD, so the simulation lets it split and rejoin with no saddle, beside any path that has one. DFT didn't test that.", "reaction_energy_eV": {"rev-vdW-DF2": -0.38, "r²SCAN+rVV10": -0.44, "optB88-vdW": -0.4, "RPBE": -0.38}}, {"step": "MoO2F2* → MoOF2* + O*", "rev-vdW-DF2": [-0.38, 0.22, 10.5, 10.9, 11.2], "r²SCAN+rVV10": [-0.44, 0.19, 10.8, 11.2, 11.4], "optB88-vdW": [-0.4, 0.18, 10.9, 11.2, 11.4], "RPBE": [-0.38, 0.19, 10.8, 11.2, 11.4], "bonds_at_the_saddle": "Mo–O 2.65 Å", "log10_prefactor": 12.8}, {"step": "MoO2F2* → MoO2F* + F*", "values": "as above"}, {"step": "MoO2F2* → MoO2F2(g)", "rev-vdW-DF2": [4.05, 4.05, -24.8, -17.4, -12.2], "r²SCAN+rVV10": [4.54, 4.54, -30.0, -21.7, -15.9], "optB88-vdW": [4.08, 4.08, -25.1, -17.6, -12.4], "RPBE": [2.51, 2.51, -8.3, -3.8, -0.7], "log10_prefactor": 18.3}], "Zn(C2H5)2*": [{"step": "Zn(C2H5)2* → Zn(C2H5)* + C2H5*", "values": "as above"}, {"step": "Zn(C2H5)2* + MoO2F2* → Zn(C2H5)2F* + MoO2F*", "note": "Its top isn't a converged saddle, but is held where a learned potential's was.", "rev-vdW-DF2": [-0.05, 6.8, 8.0, 8.9], "r²SCAN+rVV10": [-0.14, 0.66, 6.8, 8.0, 8.9], "optB88-vdW": [-0.02, 0.64, 6.9, 8.1, 9.0], "RPBE": [0.23, 0.79, 5.4, 6.9, 7.9], "log10_prefactor": 13.8}, {"step": "Zn(C2H5)2* → Zn(C2H5)2(g)", "rev-vdW-DF2": [1.69, 1.69, -1.0, 2.0, 4.2], "r²SCAN+rVV10": [2.01, 2.01, -4.5, -0.8, 1.7], "optB88-vdW": [1.71, 1.71, -1.2, 1.9, 4.0], "RPBE": [0.44, 0.44, 12.2, 13.0, 13.1], "log10_prefactor": 16.9}], "C2H5*": [{"step": "C2H5* → C2H4* + H*", "values": "as above"}, {"step": "C2H5* → CH3CH* + H*", "values": "as above"}, {"step": "C2H5* → CH2* + CH3*", "rev-vdW-DF2": [-0.38, 1.25, 1.6, 3.8, 5.4], "r²SCAN+rVV10": [-0.49, 1.35, 0.5, 2.9, 4.6], "optB88-vdW": [-0.35, 1.22, 1.9, 4.1, 5.6], "RPBE": [-0.28, 1.26, 1.4, 3.7, 5.3], "bonds_at_the_saddle": "C–C 2.16 Å", "log10_prefactor": 14.8}]}, "the_precursor_alone": {"about": "One dose and purge of the precursor on the clean face at 400 °C, in rev-vdW-DF2's simulation.", "gases_given_off_less_taken_up_per_nm2": {"MoO2F2(g)": -9.6, "MoOF4(g)": 4.5, "MoOF3(g)": 0.37, "MoF5(g)": 0.014}, "doubt": "For its gases to leave at 400 °C, the model's crowding has to weaken their binding: MoOF4's by at least 1.1 eV and MoOF3's by at least 1.5 eV. On a real face they may stay, or react in another way.", "one_of_its_routes": "MoO2F2(g) → 1/2 Mo(s) + 1/2 MoOF4(g) + 3/2 O*", "steps": [{"step": "MoO2F2(g) → MoO2F2*", "values": "as above"}, {"step": "MoO2F2* → MoOF2* + O*, with no saddle by assumption", "values": "as above"}, {"step": "MoOF2* → MoF2* + O*", "times": "1/2", "rev-vdW-DF2": [-0.71, 0.24, 9.9, 10.3, 10.6], "r²SCAN+rVV10": [-0.76, 0.24, 9.9, 10.4, 10.7], "optB88-vdW": [-0.73, 0.22, 10.1, 10.5, 10.8], "RPBE": [-0.63, 0.23, 10.0, 10.4, 10.7], "bonds_at_the_saddle": "Mo–O 2.72 Å", "log10_prefactor": 12.4}, {"step": "MoF2* → MoF* + F*", "times": "1/2", "rev-vdW-DF2": [0.3, 0.93, 4.0, 5.7, 6.9], "r²SCAN+rVV10": [0.25, 0.94, 3.9, 5.6, 6.8], "optB88-vdW": [0.3, 0.93, 4.0, 5.7, 7.0], "RPBE": [0.15, 0.79, 5.5, 6.9, 8.0], "bonds_at_the_saddle": "Mo–F 2.29 Å", "log10_prefactor": 13.9}, {"step": "MoF* → Mo* + F*", "times": "1/2", "values": "as above"}, {"step": "MoOF2* + F* → MoOF3*", "times": "1/2", "rev-vdW-DF2": [0.16, 0.6, 5.6, 6.7, 7.5], "r²SCAN+rVV10": [0.23, 0.61, 5.5, 6.6, 7.5], "optB88-vdW": [0.16, 0.58, 5.9, 6.9, 7.7], "RPBE": [0.0, 0.64, 5.2, 6.4, 7.2], "bonds_at_the_saddle": "Mo–F 2.38 Å", "log10_prefactor": 12.0}, {"step": "MoOF3* + F* → MoOF4*, with no saddle by assumption", "times": "1/2", "note": "Many starts of MoOF4* fell apart as they relaxed on the learned potential PET-MAD, so the simulation lets it split and rejoin with no saddle, beside any path that has one. DFT didn't test that.", "reaction_energy_eV": {"rev-vdW-DF2": 0.59, "r²SCAN+rVV10": 0.57, "optB88-vdW": 0.61, "RPBE": 0.79}}, {"step": "MoOF4* → MoOF4(g)", "times": "1/2", "rev-vdW-DF2": [3.61, 3.61, -20.1, -13.5, -8.9], "r²SCAN+rVV10": [4.19, 4.19, -26.3, -18.6, -13.3], "optB88-vdW": [3.7, 3.7, -21.1, -14.4, -9.7], "RPBE": [2.01, 2.01, -3.1, 0.5, 3.0], "log10_prefactor": 18.2}, {"step": "Mo* → Mo(s)", "times": "1/2", "values": "as above"}]}, "by_thermodynamics": {"about": "Each reactant's most favourable overall reaction by itself or with the film, whatever its rate, among the calculated solids and this network's gases, by rev-vdW-DF2's free energy at 300 °C.", "MoO2F2": {"reaction": "1/4 Mo(s) + MoO2F2(g) → 3/4 MoO2(s) + 1/2 MoOF4(g)", "electronic energy, and free energy at 200, 300 and 400 °C with each gas at 1 bar, in eV": {"rev-vdW-DF2": [-1.27, -0.66, -0.54, -0.43], "r²SCAN+rVV10": [-1.52, -0.92, -0.8, -0.68], "optB88-vdW": [-1.39, -0.78, -0.66, -0.55], "RPBE": [-0.26, 0.34, 0.46, 0.58]}, "agreement": "The functionals disagree on the sign at 300 °C, where they differ by up to 1.26 eV, or 205% of its mean size."}, "Zn(C2H5)2": {"reaction": "8 Mo(s) + Zn(C2H5)2(g) → 4 Mo2C(s) + Zn(s) + 5 H2(g)", "electronic energy, and free energy at 200, 300 and 400 °C with each gas at 1 bar, in eV": {"rev-vdW-DF2": [-1.86, -4.88, -5.28, -5.71], "r²SCAN+rVV10": [-1.35, -4.37, -4.78, -5.2], "optB88-vdW": [-1.65, -4.67, -5.07, -5.5], "RPBE": [-0.22, -3.24, -3.64, -4.07]}, "agreement": "The functionals agree on the sign at 300 °C, where they differ by up to 1.64 eV, or 35% of its mean size."}}, "decomposition_in_the_gas": {"method": "Single points in Gaussian bases in our DFT code, on PBE0-D3(BJ) structures, for the single steps that a search with the learned potential OrbMol-v2 found likeliest. Saddles have transition-state theory's rates, and bonds that break without one a ceiling, from rejoining at every collision. The rates are for 10 Pa of the vapour in 100 Pa of N2, and are forward ones alone, so less is lost where the products rejoin. Surfaces, chains and routes of several steps aren't counted, and can be far faster. Against 5 measured rates of silanes' and aluminium alkyls' eliminations at high pressure, the rates were off by a mean factor of 18.1 in ωB97M-V, 19.8 in PBE0-D3(BJ) and 86.0 in r²SCAN-D4. As free-energy barriers, in ωB97M-V, 8 differences between them of over 0.2 eV (0.68 on average) were 29% off, and 100% had the right sign. So ωB97M-V missed our pass mark (tenfold, with differences under 50% off and 85% right in sign). No transition metal's rate was checked, nor the slowing at low pressure. These rates aren't in the simulation.", "MoO2F2": {"fastest_at_400_°C": "MoO2F2 → MoO2F + F", "log10 of a ceiling on the calculated channels' forward rate per second at 200, 300 and 400 °C": {"ωB97M-V": [-42.4, -32.4, -25.4], "PBE0-D3(BJ)": [-42.2, -32.2, -25.2], "r²SCAN-D4": [-44.9, -34.4, -27.0], "ωB97M(2)": [-42.9, -32.7, -25.7], "CCSD(T)": [-42.1, -32.1, -25.1]}}, "Zn(C2H5)2": {"fastest_at_400_°C": "Zn(C2H5)2 → Zn(C2H5) + C2H5", "doubts": ["The total lacks Zn(C2H5)2 → Zn(CH3CH) + C2H6, which has no rate but may be faster."], "log10 of a ceiling on the calculated channels' forward rate per second at 200, 300 and 400 °C": {"ωB97M-V": [-8.5, -4.7, -1.7], "PBE0-D3(BJ)": [-8.0, -4.0, -0.7], "r²SCAN-D4": [-6.4, -2.9, 0.0], "ωB97M(2)": [-8.7, -5.0, -2.1], "CCSD(T)": [-8.4, -4.7, -2.1]}}}}, "simulated_growth": {"about": "Simulated every 25 °C. Growth is the metal's atoms a nm² in the last cycle, and counts from 0.15. It's unlimited, as in chemical vapour deposition, if it's over 30 or if a dose of the precursor by itself still deposits over a quarter as much after 200 to 1,900 s of it, on the shared steps, which lack any traps or routes that this cycle's add. That deposit may then still be changing, by tenfold or more. What one reactant deposits otherwise is named at about that share, and etching is a net loss of the metal. Such rates assume an endless supply of gas. Self-limited growth needn't be saturated, since the cycle may clear the residues that stop a reactant by itself. A window is where growth is self-limited, the metal's share of the deposit is within 9 at.% of the film's, the precursor doesn't go on depositing with its residues, and no foreign solid is named. One is named only if it's favoured at the end of every dose (in unlimited growth, of the precursor's), among the elements and the incomplete set of compounds, nearly all binary, that were calculated. The face also has to hold over one atom a nm² of each of its foreign elements, even if only in whole ligands, so a solid may be favoured within a window too. Of several, the one that gains most for each of its atoms is named, though another may be more stable. All four functionals put every checked deposition from a halide, a carbonyl or RuO4 too far uphill, by about half of its enthalpy's mean size, so a lack of growth, or etching, may be false even where they agree.", "doubt": "Zn leaves as fast as its vapour pressure in the model allows at 50 °C in rev-vdW-DF2; 200 °C in r²SCAN+rVV10. That rate is an upper bound, and the pressure can be several powers of ten off, so any etching, onset or end of growth there is unsure. Near or below the simulated amounts of O*, DFT's layers rebuild the face or react, so their saturation is unsure, and a real face may go on reacting.", "rev-vdW-DF2": {"outcomes": {"75 to 250 °C": "no growth of Mo, with solid C favoured", "275 to 350 °C": "no growth of Mo, with solid MoO2 favoured", "375 to 650 °C": "no growth of Mo, with solid C favoured"}, "°C": [100, 150, 200, 250, 300, 350, 400], "Mo in a cycle": [0, 0, 0, 0, 0, 0, 0], "Mo from the precursor alone": [0, 0.013, 0, 0, 0, 0, 0], "at_400_°C_where_the_cycles_give_no_growth": {"left_on_each_nm2": {"C2*": 6.7, "C*": 0.86}}}, "r²SCAN+rVV10": {"outcomes": {"50 °C": "no growth of Mo, with solid Mo2C favoured", "75 °C": "no growth of Mo, with solid MoC favoured", "100 to 325 °C": "no growth of Mo, with solid C favoured", "350 to 375 °C": "no growth of Mo, with solid MoO2 favoured", "400 to 650 °C": "no growth of Mo, with solid C favoured"}, "°C": [100, 150, 200, 250, 300, 350, 400], "Mo in a cycle": [0, 0, 0, 0, 0, 0, 0], "Zn in a cycle": [0.18, -0.005, -0.052, 0, 0, 0, 0], "Mo from the precursor alone": [0, 0, 0.015, 0, 0, 0, 0], "still_changing_in_the_last_cycle": "75 to 100 °C", "at_400_°C_where_the_cycles_give_no_growth": {"most_limiting_step": "None was confirmed. Making C2* + O* → CCO* ten times faster both ways raises the growth a few cycles later from 0.001 to 0.0046, the most of 29 tried that pile up no residue, but that gain fades. Over the last 20 of 200 more cycles the mean growth is 7.6e-06 with that haste, and 9.4e-06 without. No other step was followed so long."}}, "optB88-vdW": {"°C": [100, 150, 200, 250, 300, 350, 400], "Mo in a cycle": [0, 0, 0, 0, 0, 0.005, 0], "Mo from the precursor alone": [0, 0.007, 0.0098, 0, 0, 0, 0], "at_400_°C_where_the_cycles_give_no_growth": {"left_on_each_nm2": {"C2*": 6.6, "C*": 1.0}, "most_limiting_step": "C* + O* → CO*, in the dose and purge of Zn(C2H5)2. Its barrier on the bare face is 2.54 eV. Made ten times faster both ways, it raises the growth a few cycles later from 0.0019 to 0.004, the most of 31 tried that pile up no residue. Over the last 20 of 200 more cycles the mean growth is 0.004 with that haste, and 0.0022 without."}}, "RPBE": {"outcomes": {"50 to 75 °C": "no growth of Mo, with solid Mo2C favoured", "100 to 175 °C": "no growth of Mo, with solid C favoured", "200 to 300 °C": "no growth of Mo", "325 to 550 °C": "no growth of Mo, with solid C favoured", "575 °C": "self-limited growth, with solid C favoured", "600 to 650 °C": "self-limited growth"}, "°C": [100, 150, 200, 250, 300, 350, 400], "Mo in a cycle": [0, 0, 0, 0, 0, 0, 0.017], "Mo from the precursor alone": [0.0082, 0, 0, 0, 0, 0, 0], "still_changing_in_the_last_cycle": "50 °C", "earlier_cycles_that_did_grow_where_the_last_doesn't,_if_ten_or_more": {"50 °C": 16}, "at_400_°C_where_the_cycles_give_no_growth": {"left_on_each_nm2": {"O*": 7.5, "C2*": 2.8, "C*": 0.58}, "most_limiting_step": "C* + O* → CO*, in the dose and purge of Zn(C2H5)2. Its barrier on the bare face is 2.42 eV. Made ten times faster both ways, it raises the growth a few cycles later from 0.018 to 0.14, the most of 26 tried that pile up no residue. Over the last 20 of 200 more cycles the mean growth is 0.13 with that haste, and 0.02 without."}}, "rev-vdW-DF2, if every adsorbate crowds every other": {"50 to 200 °C": "no growth of Mo", "225 to 650 °C": "no growth of Mo, with solid MoO2 favoured"}, "rev-vdW-DF2, if a metal atom can join or leave the film with one halogen, as at a kink": {"50 to 200 °C": "no growth of Mo, with solid C favoured", "225 to 350 °C": "no growth of Mo, with solid MoO2 favoured", "375 to 650 °C": "no growth of Mo, with solid C favoured"}}, "one_simulated_cycle": {"about": "Cycle 100 of rev-vdW-DF2's simulation at 400 °C, on each nm². Only the largest amounts are given.", "doses": [{"dose": "MoO2F2", "gases_given_off_less_taken_up": {}, "left_after_its_purge": {"C2*": 6.7, "C*": 0.86}}, {"dose": "Zn(C2H5)2", "gases_given_off_less_taken_up": {"C2H4(g)": 1.4, "Zn(g)": 1.4, "Zn(C2H5)2(g)": -1.4, "C2H6(g)": 1.4}, "left_after_its_purge": {"C2*": 6.7, "C*": 0.86}}]}, "simulated_window_up_to_400_°C": {"rev-vdW-DF2": "none", "r²SCAN+rVV10": "none", "optB88-vdW": "none", "RPBE": "none", "agreement": "No functional has one.", "rev-vdW-DF2, if every adsorbate crowds every other": "none", "rev-vdW-DF2, if a metal atom can join or leave the film with one halogen, as at a kink": "none"}}